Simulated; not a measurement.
{"formula": "Li4CrO4", "space_group": "Cmcm", "property": "Bader charges", "method": {"name": "r²SCAN+U (U = 1 eV on Cr), with Bader's analysis of the density", "program": "our DFT code", "known_error": "In our tests on over 100 crystals, our DFT code's and VASP's mean charges of an element differed by 0.01 e in the median, and by about 0.3 e at most, in perchlorates, where our DFT code's match a calculation with all the electrons."}, "notes": ["A Bader charge is not an oxidation state: in a salt it's usually smaller, and in an alloy it also counts how the atoms share the space.", "Our own script averages the atoms' charges, and gives any maximum of the density on a bond between two like atoms of a non-metal or metalloid to those atoms.", "The remaining notes are on the crystal's structure and ground state.", "In our tests on oxides, the gap in r²SCAN with a U missed measured ones by 0.5 eV on average, and was about as often too wide as too narrow.", "r²SCAN+U can choose the wrong magnetic order, or give one to a crystal that really has none."], "caution": "The crystal's structure or ground state is in some doubt; see the notes after the results.", "structure": {"cell": {"a": 7.798, "b": 7.312, "c": 6.056}, "sites": [["Li", "8e", 0.1605, 0, 0], ["Li", "8g", 0.1476, 0.2733, 0.25], ["Cr", "4c", 0, 0.6603, 0.25], ["O", "8f", 0, 0.2039, 0.505], ["O", "8g", 0.1968, 0.5373, 0.25]], "relaxed_in": "r²SCAN+U (U = 1 eV on Cr)", "starting_structure": "a calculated one from the Materials Project"}, "values": {"mean_charges_e": {"Li": 0.89, "Cr": 1.97, "O": -1.38}, "mean_basin_volumes_Å3": {"Li": 3.0, "Cr": 8.3, "O": 16.5}}, "ground_state": {"method": "r²SCAN+U", "program": "our DFT code", "energy_above_hull_meV_per_atom": 17, "magnetic_order": "ferromagnetic", "kind_of_order_is_decided_in_this_method": false}, "notes_on_the_results": {"notes": ["The remaining notes are on the crystal's structure and ground state.", "The magnetic order is undecided, since the lowest states are too close to rank with confidence.", "The gap depends on the order: in r²SCAN+U and on the same k-points, another state, with opposed spins and no net moment, has a gap that is 0.36 eV wider."]}, "run_times": {"this_property": ["Our DFT code, r²SCAN+U single point with Bader charges (18 atoms, 216 k-points, spin-polarised): 16 s on 16 vCPUs (Intel Xeon)."]}}